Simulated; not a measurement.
{"formula": "Rb2PO3F", "space_group": "Pnma", "property": "refractive index and optical absorption", "method": {"name": "r²SCAN by independent particles, moved to HSE06's gap, without excitons, local fields, phonons or spin–orbit coupling", "program": "dft", "known_error": "In our tests on 54 crystals with direct gaps over 1.2 eV, it missed the refractive index measured below the gap by 3% on average, while Abbe numbers were about a quarter too high, and absorption near the edge was often only half the measured."}, "notes": ["The onsets share the error of HSE06's gap. In our tests on 19 crystals other than halides to which it gave over 6 eV, HSE06 missed the measured gap, mostly an edge of absorption, by 0.65 eV on average, and was usually too narrow.", "The remaining notes are on the crystal's structure and ground state.", "The gap in r²SCAN is typically 20 to 30% too narrow, by our tests."], "structure": {"cell": {"a": 7.898, "b": 6.116, "c": 10.511}, "sites": [["Rb", "4c", 0.0037, 0.25, 0.2158], ["Rb", "4c", 0.1713, 0.25, 0.5796], ["P", "4c", 0.2421, 0.25, 0.9158], ["O", "4c", 0.3068, 0.25, 0.0511], ["O", "8d", 0.2251, 0.5417, 0.343], ["F", "4c", 0.0346, 0.25, 0.933]], "relaxed_in": "r²SCAN", "starting_structure": "a measured one from the Crystallography Open Database"}, "values": {"refractive_index_at_long_wavelengths": 1.51, "electronic_permittivity": 2.28, "refractive_index_at_589_nm": 1.52, "refractive_index_at_589_nm_by_polarisation": {"along a": 1.51, "along b": 1.53, "along c": 1.53}, "birefringence_at_long_wavelengths": 0.021, "birefringence_at_589_nm": 0.022, "abbe_number": 82, "onset_of_direct_absorption_at_1_per_μm_eV": 7.51, "onset_above_band_gap_eV": 1.27, "onset_of_direct_absorption_at_10_per_μm_eV": 8.76, "direct_absorption_at_589_nm_per_μm": 0, "efficiency_of_an_ideal_solar_cell_0.5_μm_thick_by_direct_absorption_percent": 0.0}, "ground_state": {"method": "r²SCAN", "program": "dft", "energy_above_hull_meV_per_atom": 0, "magnetic_order": "none"}, "notes_on_the_results": {"notes": ["Every transition is moved up by 1.04 eV, which makes the least direct gap 6.24 eV, as in HSE06. That is also its band gap.", "The transition across r²SCAN's least direct gap, at Γ, is forbidden or nearly so: its Kane energy 2|p|²/m is under 0.01 eV. The first transition at that point whose mean Kane energy is 1 eV or more lies 1.75 eV higher.", "Direct absorption that is under 1 per μm, but can still matter in a thick piece, begins at the least direct gap of 6.24 eV.", "Some polarisation reaches 1 per μm at 7.30 eV, and at 7.98 eV all of them do, a spread of 0.68 eV. By axis, it is first reached at 7.98 eV along a, 7.33 eV along b and 7.30 eV along c.", "Up to 13 eV, the mean ε₂, smoothed, has a peak of 2.7 at 10.4 eV."]}, "run_times": {"this_property": ["HSE06 single point with band energies (28 atoms, 12 k-points, bands at 7 k-points): 47 s on 16 vCPUs (AMD EPYC).", "r²SCAN single point with independent-particle optics, 2 runs (28 atoms, 36 k-points): 57 s (1 k-point for the optics, 60 empty bands) and 11 min (100 empty bands) on 4 vCPUs (AMD EPYC).", "Together these used 61 vCPU-minutes."]}}